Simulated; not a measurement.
{"formula": "Ag2HgGeTe2Se2", "space_group": "C2", "property": "surface energy and band edges", "of": {"face": "(1 0 0)", "termination": "Ag, with Te at 1.33 Å beneath it as cut"}, "method": {"name": "r²SCAN+rVV10 on a slab, with HSE06 for the band edges that are marked so", "program": "dft", "known_error": "In our tests on ten faces, ionisation energies were on average 0.4 eV off in HSE06 and 0.8 in r²SCAN, and up to 1.1 and 1.7 too low (MgO), and seven faces' affinities 0.3 and 0.4 eV off on average, and up to 0.9 and 1.2; the surface energy is untested."}, "notes": ["The cut parts a slightly buckled plane of atoms, and a face that ends in the whole plane can have very different values.", "The cut breaks 5.4 Ag–Se (2.58 Å) and 5.4 Ag–Te (2.83 Å) bonds per nm², for the two new faces together.", "The slab is bare and stoichiometric. A learned potential (PET-OMat) chose its cut and starting positions, from which r²SCAN+rVV10 relaxed it, with its middle held. A reconstruction may have been missed.", "The remaining notes are on the crystal's structure and ground state.", "The ground state's two gaps alone don't show whether spin–orbit coupling has inverted the bands.", "r²SCAN+rVV10 puts Cu's and Ag's filled d levels too high, so such a compound's gap is typically 0.6 to 1.1 eV too narrow, and can close."], "caution": "Some of these results are doubtful; see the notes after them.", "values": {"surface_energy_J_per_m2": 0.33, "ionisation_energy_eV": 4.91, "electron_affinity_eV": 4.68, "ionisation_energy_hse06_eV": 5.13, "electron_affinity_hse06_eV": 4.56, "gap_at_face_eV": 0.23, "tensile_surface_stress_averaged_over_directions_N_per_m": 0.3, "outer_atoms_move_out_from_slab_middle_A": {"Ag": -1.18}}, "structure": {"cell": {"a": 13.499, "b": 6.108, "c": 6.079, "beta": 115.28}, "sites": [["Ag", "4c", 0.2451, 0, 0.2891], ["Hg", "2a", 0, 0.4065, 0], ["Ge", "2b", 0, 0.9214, 0.5], ["Te", "4c", 0.1357, 0.1824, 0.8364], ["Se", "4c", 0.1112, 0.7208, 0.3556]], "relaxed_in": "r²SCAN+rVV10", "starting_structure": "a calculated one from the Open Quantum Materials Database", "slab": {"atoms": 32, "thickness_A": 24.4, "surface_cell": {"a": 6.08, "b": 6.11, "gamma": 90.0}}}, "ground_state": {"method": "r²SCAN+rVV10", "program": "dft", "energy_above_hull_meV_per_atom": 32, "magnetic_order": "none"}, "notes_on_the_results": {"notes": ["Relaxing moves Ag atoms by up to 1.3 Å, so the values are of a face that has rearranged, and may no longer end as it was cut.", "The values leave out spin–orbit coupling, which takes the crystal's gap from 0.23 to 0.13 eV, and can move both band edges. If it inverts the bands, the real face may have states that cross the gap.", "The remaining notes are on the crystal's structure and ground state.", "The crystal's relaxation moved far from the starting structure."]}, "run_times": {"this_property": ["The learned potential PET-OMat, first guess at the structure, which DFT may not use (8 atoms): 9 s on 4 vCPUs (Intel Xeon).", "The learned potential PET-OMat, screening and relaxations of candidate slabs, 3 runs (at most 128 atoms): from 62 s (1 face) to 3.3 min (15 faces) on 16 vCPUs, summing to 5.5 min.", "r²SCAN+rVV10 relaxation in a fixed cell (24 atoms, 16 k-points, cell with vacuum, 7 steps): 4.8 min on 4 vCPUs (Intel Xeon Platinum 8124M).", "r²SCAN+rVV10 relaxation in a fixed cell, 7 runs (cell with vacuum): from 44 s (32 atoms, 16 k-points, 6 steps) to 3.9 min (48 atoms, 8 k-points, 16 steps) on 16 vCPUs (AMD EPYC), summing to 16 min.", "r²SCAN+rVV10 relaxation in a fixed cell (48 atoms, 6 k-points, cell with vacuum, 8 steps): 8 s on one H100 GPU.", "r²SCAN+rVV10 single point, 20 runs: from 17 s (24 atoms, 25 k-points, cell with vacuum) to 6.8 min (64 atoms, 40 k-points, cell with vacuum) on 16 vCPUs (AMD EPYC), summing to 38 min.", "r²SCAN+rVV10 single point, 6 runs: from 28 s (8 atoms, 150 k-points) to 5.2 min (48 atoms, 12 k-points, cell with vacuum) on 4 vCPUs, summing to 13 min.", "r²SCAN+rVV10 single point with band energies, 4 runs (cell with vacuum): from 55 s (32 atoms, 25 k-points, bands at 16 k-points) to 4.1 min (64 atoms, 12 k-points, bands at 17 k-points) on 16 vCPUs (AMD EPYC), summing to 12 min.", "r²SCAN+rVV10 single point with band energies (8 atoms, 75 k-points, bands at 1 k-point): 14 s on 4 vCPUs (AMD EPYC).", "HSE06 single point with band energies, 2 runs (8 atoms, 75 k-points): 35 s (bands at 3 k-points) and 54 s (bands at 5 k-points) on 16 vCPUs.", "HSE06 single point (8 atoms, 75 k-points): 2.5 min on 16 vCPUs (Intel Xeon Platinum 8259CL).", "HSE06 single point, 3 runs (cell with vacuum): from 84 s (24 atoms, 9 k-points) to 7.7 min (48 atoms, 6 k-points) on 16 vCPUs (AMD EPYC), summing to 15 min.", "Together these used 25 vCPU-hours and 8 s of an H100.", "These runs were for 5 cuts of its faces together."]}}